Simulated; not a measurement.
{"formula": "Sc2NbB6", "space_group": "P6/mmm", "property": "relaxed structure and formation energy", "method": {"name": "r²SCAN", "program": "dft", "known_error": "On alloys and other crystals with few anions or none in our tests, it missed measured formation enthalpies by 0.05 eV per atom and volumes by 1.5% on average. Its competing phases and elements may have used any of our builds. Put on one zero, their energies agreed within 0.13 meV per atom in nine of ten, but about one magnetic run in fifty ended in another state."}, "notes": ["A learned potential took the relaxation's first steps, and DFT finished it. No distortion of lower symmetry was looked for, except any that an order of spins or orbitals brings, so the crystal may be unstable against one.", "The hull is built from a list of measured and predicted phases of these elements, in the same method. Most of those were relaxed by a learned potential and then loosely by DFT, which in a few left the potential's cell as it was.", "In our tests the cohesive energies of 22 transition metals missed by 0.4 eV per atom on average, and a compound carries its elements' errors in proportion.", "The states at the Fermi level are averaged over about 0.1 eV.", "The formation energy is relative to hcp Sc (ferromagnetic in r²SCAN, unlike the real metal; the moments lower that metal by about 40 meV per Sc atom), bcc Nb and α-rhombohedral B.", "Our list of phases has no other structure of this formula, so none was compared."], "structure": {"cell": {"a": 5.392, "c": 3.437}, "sites": [["Sc", "2c", "1/3", "2/3", 0], ["Nb", "1a", 0, 0, 0], ["B", "6k", 0.331, 0, 0.5]], "relaxed_in": "r²SCAN", "before_relaxation": {"source": "a calculated one from the Alexandria database", "space_group": "P6/mmm", "cell": {"a": 5.406, "c": 3.439}, "sites": [["Sc", "2c", "1/3", "2/3", 0], ["Nb", "1a", 0, 0, 0], ["B", "6k", 0.3314, 0, 0.5]]}}, "values": {"formation_energy_eV_per_atom": -0.956, "energy_above_hull_meV_per_atom": 0, "cohesive_energy_eV_per_atom": 6.69, "band_gap_eV": 0.0, "states_at_fermi_level_per_eV_per_atom": 0.18, "unenhanced_sommerfeld_coefficient_mJ_per_K2_per_mol_of_atoms": 0.42, "density_g_per_cm3": 4.75, "volume_Å3_per_atom": 9.62, "magnetic_order": "none", "dimensions_of_bonding": 3, "is_polar": false, "nearest_neighbours_Å": {"B–B": 1.79, "Nb–B": 2.48, "Sc–B": 2.49}, "neighbours": {"Sc": "12 B at 2.49 Å, 3 Nb at 3.11 Å and 5 Sc (3 at 3.11 and 2 at 3.44 Å)", "Nb": "12 B at 2.48 Å, 6 Sc at 3.11 Å and 2 Nb at 3.44 Å", "B": "3 B (2 at 1.79 and 1 at 1.82 Å), 2 Nb at 2.48 Å and 4 Sc at 2.49 Å"}, "lowest_mixture_of_other_formulas": [{"formula": "ScNbB4", "space_group": "P6/mmm", "share_of_atoms": 0.667, "formation_energy_eV_per_atom": -0.97, "structure_is_from": "our own calculations"}, {"formula": "ScB2", "space_group": "P6/mmm", "share_of_atoms": 0.333, "formation_energy_eV_per_atom": -0.903, "structure_is_from": "the Materials Project"}], "energy_above_that_mixture_meV_per_atom": -8}, "notes_on_the_results": {"notes": ["The relaxed crystal is itself among the listed phases, one from Alexandria.", "No lower state came from starting with parallel or opposed spins."]}, "run_times": {"relaxation_and_ground_state": ["The learned potential PET-MAD, first guess at the structure, which DFT may not use (9 atoms): 13 s on 4 vCPUs (AMD EPYC).", "r²SCAN single point, 10 runs: from 3 s (9 atoms, 490 k-points, light settings) to 46 s (18 atoms, 240 k-points, spin-polarised, light settings) on 4 vCPUs, summing to 2.2 min.", "r²SCAN relaxation, 2 runs (9 atoms): 9 s (539 k-points, 5 steps) and 16 s (1,134 k-points, 4 steps) on 4 vCPUs (Intel Xeon 6975P-C).", "r²SCAN single point with band energies (9 atoms, 768 k-points, bands at 204 k-points): 12 s on 4 vCPUs (Intel Xeon Platinum 8488C).", "Together these used 12 vCPU-minutes."]}}